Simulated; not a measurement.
{"property": "core-level binding energies and their shifts (XPS)", "surface": "bare Mo(110)", "species": "CCTBA (dicobalt hexacarbonyl tert-butylacetylene), adsorbed whole. 1 of its Co is bonded to 1 Mo of the surface; 5 of its C are each bonded to 3 Mo of the surface; 1 of its Co is bonded to 3 Mo of the surface; 1 of its C is bonded to 1 Mo of the surface; 2 of its O are each bonded to 1 Mo of the surface; 2 of its O are each bonded to 2 Mo of the surface. Within the adsorbate 1 Co–C and 1 Co–Co bonds opened and 1 Co–H bond formed.", "structure_from": "r²SCAN+rVV10 in our DFT code relaxed it, after a search with a learned potential. It's the lowest structure found in which the adsorbate stays whole, and its reactions, which may lead lower, weren't searched for. In that functional it lies at -9.26 eV from the clean slab and the free adsorbate.", "series": ["Core levels after adsorption of CCTBA on the close-packed faces of bare metals, changing the metal", "Core levels after adsorption of CCTBA on the metals, nitrides and oxides that meet in selective deposition, changing the surface"], "slab": "The slab was cut from the bulk crystal, with 4 atomic layers. The lowest 2 are held at the bulk's places. Its pattern was then repeated in a wider cell. Here its cell has 88 Mo, 12 C, 2 Co, 6 O and 10 H in all, on 1.54 nm², which makes 0.65 of the added species per nm².", "definition": "A binding energy is the energy that takes one electron out of that atom's core shell, with the other electrons relaxed and the nuclei held, as in the main line of an X-ray photoelectron spectrum (XPS). It counts from the Fermi level. For a shift from a gas, the clean face's work function is added. A shift is this line less the other, so that a positive one is a higher binding energy. Its initial-state part is the change in the depth of the shell's Kohn–Sham level without a hole, and its final-state part is the rest, which is negative where the hole is better screened. Satellites, multiplets and vibrations are left out.", "method": "Plane-wave PAW DFT in VASP 6.6.1, in r²SCAN, RPBE and PBEsol, all on that one structure, with a cutoff of 450 eV, real-space projectors, Gaussian smearing of 0.15 eV, a shifted 3×3 mesh, and the Coulomb kernel cut off across the vacuum. The PAW files are Mo_sv, C, Co, O and H. Each energy is the difference of two self-consistent total energies, with and without the hole (ΔSCF). The hole is spherical and has no spin, and the rest of the core is frozen. The runs have no spin. The electron goes to the Fermi level. Our own classical correction, for a charge and its mirror image with the calculated dipole, takes out the repulsion of the hole's periodic images. Charges are Bader's, from critic2, and count the hole's own. They're only a rough guide to a shift, since a hole makes its atom's basin swell, and the border between two atoms of one element moves easily. So a species' gain of Bader electrons overstates what the hole draws from the slab, most of all where its atom is bonded to the surface. A bond here is a distance within about 0.4 Å of the sum of two covalent radii.", "scale": "The calculation gives only differences, so each functional is made to match one measured line of each element, which no shift depends on: Co 2p3/2 at 778.06 eV from the Fermi level in CoTe₂ (as given by Shelke et al., 2025); O 1s at 539.9 eV in H2O gas (as given by Ozaki et al., 2016); C 1s at 290.84 eV in CH4 gas (as given by Wang and Chong, 2025); Mo 3d5/2 at 227.9 eV from the Fermi level in molybdenum (as given by the X-Ray Data Booklet).", "known_errors": "Our lab check was on faces of metals, clean and with atoms or small molecules. r²SCAN missed 19 measured shifts of the substrate's own top atoms by 0.07 eV on average, or 20% of their mean size (RPBE by 0.06 eV and PBEsol by 0.06 eV), and by 0.1 at most, and had the right sign in 15 of the 15 of 0.2 eV or more. It missed 34 binding energies by 0.20 eV on average, or 0.05% (RPBE by 0.26 eV and PBEsol by 0.27 eV), and by 0.7 at most. In a change of those from one species or surface to another it missed by 0.29 eV, or 23% of the changes' mean size. That met our own marks. It had no case like this one, with such a species on this sort of substrate, so these values' errors may be larger. A transition metal's own line in a compound is less sure: r²SCAN missed 6 measured shifts of Ti, Cr, Fe and Co between gases by 0.45 eV on average, or 18% (HSE06 by 0.30 eV). The scale of Co is set in a metallic crystal, and carries over to other materials less well. On such scales r²SCAN's binding energies of gases were off from measurements by -0.1 to +0.1 eV for Sn, -1.2 to -0.3 eV for Ti, -1.1 to -0.3 eV for Cr, +0.3 to +0.4 eV for Fe and +0.2 to +0.9 eV for Co (at most 0.3%), and no other element was tested. A distance between such a line and another element's has that error too, and shifts between like compounds should be surer. On the molecules by which we chose the PAW files, r²SCAN's shifts differed on average from those of all-electron PySCF, whose whole core relaxes, by 0.04 eV for Co (5%; 2 molecules; 0.17 eV in the final-state part alone), 0.03 eV for O (2%; 8 molecules; 0.05 eV in the final-state part alone), 0.05 eV for C (1%; 10 molecules; 0.03 eV in the final-state part alone) and 0.17 eV for Mo (3%; 4 molecules; 0.04 eV in the final-state part alone). In tests on Al, Cu or Ru, a line moved by 0.02 eV on average and 0.07 at most with the holes twice as far apart, at the same coverage (6 holes, in PBEsol); by 0.01 eV on average and 0.02 at most with a finer k-mesh (6 holes, in PBEsol); by 0.04 eV on average and 0.14 at most with a cutoff of 600 eV and exact projectors (6 holes, in r²SCAN). At the top of a tall species the holes' distance moved one by 0.11 eV. No thicker slab of a metal was tested. No shift of a surface species from a free molecule was checked against measurements, and such a one also has the error of the face's vacuum level. The lines are for this coverage, and include the field of the species in the other cells. In three PBEsol tests outside metals, a quarter of the coverage moved a line by 0.14 to 0.37 eV, or 14 to 27% of the species' change to the vacuum level. A line also depends on its structure: bonds 0.02 Å shorter moved one molecule's Hf 4f by 0.22 eV.", "doubts_on_the_structure": ["It counts as whole, but has 1 Co–C and 1 Co–Co bonds stretched by over 18%, and so has gone part of the way to a reaction."], "not_calculated": "The lines of 5 further sorts of atom in or beside the species.", "substrate": {"about": "Its own lines are of a hole in a supercell of 64 atoms of the bulk crystal, at the slab's calculated lattice. The scales' crystals have lattices of their own, so even a pure metal's line can differ a little from the one that sets its scale.", "binding_energy_eV": {"Mo 3d5/2": {"r²SCAN": 227.9, "RPBE": 227.9, "PBEsol": 227.9}}, "clean_face's_work_function_eV": {"r²SCAN": 4.63, "RPBE": 4.45, "PBEsol": 4.74}, "work_function_with_the_species_in_r²SCAN_eV": 4.74}, "lines": [{"line": "Co 2p3/2", "atom": "Co1", "which_is": "Co in CCTBA, bonded to 5 C, and to Mo of the surface", "atoms_like_it_with_itself": 1, "bond_lengths_ang": {"C": [1.75, 1.94, 1.96, 1.99, 2.27], "surface Mo": [2.48]}, "height_over_the_clean_face's_outermost_heavy_atom_ang": 2.0, "binding_energy_eV": {"r²SCAN": 779.27, "RPBE": 779.3, "PBEsol": 779.32}, "shifts": [{"from": "free CCTBA's Co bonded to 5 C and Co", "eV": {"r²SCAN": -2.99, "RPBE": -3.01, "PBEsol": -2.83}, "initial-state_part_in_r²SCAN_eV": -0.62, "final-state_part_in_r²SCAN_eV": -2.37}], "in_r²SCAN": {"bader_charge_without_and_with_the_hole_e": [0.44, 0.31], "species'_gain_of_bader_electrons_with_the_hole": 0.95, "correction_for_the_hole's_images_already_included_eV": 0.0}}, {"line": "O 1s", "atom": "O2", "which_is": "O in CCTBA, bonded to C, and to 2 Mo of the surface", "atoms_like_it_with_itself": 2, "bond_lengths_ang": {"C": [1.33], "surface Mo": [2.17, 2.28]}, "height_over_the_clean_face's_outermost_heavy_atom_ang": 1.8, "binding_energy_eV": {"r²SCAN": 531.26, "RPBE": 531.3, "PBEsol": 531.48}, "shifts": [{"from": "free CCTBA's O bonded to C", "eV": {"r²SCAN": -3.63, "RPBE": -3.57, "PBEsol": -3.32}, "initial-state_part_in_r²SCAN_eV": -0.61, "final-state_part_in_r²SCAN_eV": -3.02}], "in_r²SCAN": {"bader_charge_without_and_with_the_hole_e": [-1.16, -0.77], "species'_gain_of_bader_electrons_with_the_hole": 0.81, "range_of_the_like_atoms'_initial-state_shifts_from_this_one_eV": [0.0, 0.13], "correction_for_the_hole's_images_already_included_eV": 0.0}}, {"line": "C 1s", "atom": "C3", "which_is": "C in CCTBA, bonded to O and Co, and to 3 Mo of the surface", "atoms_like_it_with_itself": 4, "bond_lengths_ang": {"O": [1.29], "Co": [1.94], "surface Mo": [2.09, 2.33, 2.34]}, "height_over_the_clean_face's_outermost_heavy_atom_ang": 1.6, "binding_energy_eV": {"r²SCAN": 284.62, "RPBE": 284.66, "PBEsol": 284.88}, "shifts": [{"from": "free CCTBA's C bonded to O and Co (the mean of 6 such atoms, at 293.23 eV in r²SCAN, which lie from 293.15 to 293.38)", "eV": {"r²SCAN": -3.98, "RPBE": -3.79, "PBEsol": -3.62}, "initial-state_part_in_r²SCAN_eV": -0.6, "final-state_part_in_r²SCAN_eV": -3.38}], "in_r²SCAN": {"bader_charge_without_and_with_the_hole_e": [0.1, -0.53], "species'_gain_of_bader_electrons_with_the_hole": 1.07, "range_of_the_like_atoms'_initial-state_shifts_from_this_one_eV": [-0.06, 0.2], "correction_for_the_hole's_images_already_included_eV": 0.0}}, {"line": "Co 2p3/2", "atom": "Co4", "which_is": "Co in CCTBA, bonded to H and 4 C, and to 3 Mo of the surface", "atoms_like_it_with_itself": 1, "bond_lengths_ang": {"H": [1.6], "C": [1.75, 1.83, 1.89, 2.06], "surface Mo": [2.58, 2.65, 2.72]}, "height_over_the_clean_face's_outermost_heavy_atom_ang": 2.2, "binding_energy_eV": {"r²SCAN": 779.26, "RPBE": 779.31, "PBEsol": 779.31}, "shifts": [{"from": "free CCTBA's Co bonded to 5 C and Co", "eV": {"r²SCAN": -2.96, "RPBE": -2.96, "PBEsol": -2.78}, "initial-state_part_in_r²SCAN_eV": -0.59, "final-state_part_in_r²SCAN_eV": -2.37}], "in_r²SCAN": {"bader_charge_without_and_with_the_hole_e": [0.43, 0.31], "species'_gain_of_bader_electrons_with_the_hole": 0.96, "correction_for_the_hole's_images_already_included_eV": 0.0}}, {"line": "O 1s", "atom": "O5", "which_is": "O in CCTBA, bonded to C, and to Mo of the surface", "atoms_like_it_with_itself": 2, "bond_lengths_ang": {"C": [1.28], "surface Mo": [2.12]}, "height_over_the_clean_face's_outermost_heavy_atom_ang": 2.2, "binding_energy_eV": {"r²SCAN": 530.71, "RPBE": 530.74, "PBEsol": 530.88}, "shifts": [{"from": "free CCTBA's O bonded to C", "eV": {"r²SCAN": -4.18, "RPBE": -4.13, "PBEsol": -3.92}, "initial-state_part_in_r²SCAN_eV": -1.11, "final-state_part_in_r²SCAN_eV": -3.07}], "in_r²SCAN": {"bader_charge_without_and_with_the_hole_e": [-1.15, -0.76], "species'_gain_of_bader_electrons_with_the_hole": 0.86, "range_of_the_like_atoms'_initial-state_shifts_from_this_one_eV": [0.0, 0.11], "correction_for_the_hole's_images_already_included_eV": 0.0}}, {"line": "C 1s", "atom": "C6", "which_is": "C in CCTBA, bonded to H, C and 2 Co, and to 3 Mo of the surface", "atoms_like_it_with_itself": 1, "bond_lengths_ang": {"H": [1.21], "C": [1.43], "Co": [2.06, 2.27], "surface Mo": [2.22, 2.25, 2.55]}, "height_over_the_clean_face's_outermost_heavy_atom_ang": 1.8, "binding_energy_eV": {"r²SCAN": 284.29, "RPBE": 284.37, "PBEsol": 284.54}, "shifts": [{"from": "free CCTBA's C bonded to H, C and 2 Co", "eV": {"r²SCAN": -1.26, "RPBE": -1.28, "PBEsol": -1.1}, "initial-state_part_in_r²SCAN_eV": 1.04, "final-state_part_in_r²SCAN_eV": -2.3}], "in_r²SCAN": {"bader_charge_without_and_with_the_hole_e": [-0.79, -1.32], "species'_gain_of_bader_electrons_with_the_hole": 0.96, "correction_for_the_hole's_images_already_included_eV": 0.0}}, {"line": "C 1s", "atom": "C7", "which_is": "C in CCTBA, bonded to 2 C and Co, and to Mo of the surface", "atoms_like_it_with_itself": 1, "bond_lengths_ang": {"C": [1.43, 1.52], "Co": [1.99], "surface Mo": [2.13]}, "height_over_the_clean_face's_outermost_heavy_atom_ang": 2.2, "binding_energy_eV": {"r²SCAN": 283.38, "RPBE": 283.46, "PBEsol": 283.65}, "shifts": [{"from": "free CCTBA's C bonded to 2 C and 2 Co", "eV": {"r²SCAN": -2.31, "RPBE": -2.33, "PBEsol": -2.17}, "initial-state_part_in_r²SCAN_eV": 0.07, "final-state_part_in_r²SCAN_eV": -2.38}], "in_r²SCAN": {"bader_charge_without_and_with_the_hole_e": [-0.33, -1.16], "species'_gain_of_bader_electrons_with_the_hole": 0.95, "correction_for_the_hole's_images_already_included_eV": 0.0}}, {"line": "O 1s", "atom": "O8", "which_is": "O in CCTBA, bonded to C", "atoms_like_it_with_itself": 2, "bond_lengths_ang": {"C": [1.14]}, "height_over_the_clean_face's_outermost_heavy_atom_ang": 4.7, "doubt": "The hole draws much of an electron from the slab, although it lies over 4 Å above the surface. That state may be weak in a spectrum, whose main line would then lie higher.", "binding_energy_eV": {"r²SCAN": 532.63, "RPBE": 532.55, "PBEsol": 532.63}, "shifts": [{"from": "free CCTBA's O bonded to C", "eV": {"r²SCAN": -2.25, "RPBE": -2.32, "PBEsol": -2.18}, "initial-state_part_in_r²SCAN_eV": -0.21, "final-state_part_in_r²SCAN_eV": -2.04}], "in_r²SCAN": {"bader_charge_without_and_with_the_hole_e": [-1.14, -0.71], "species'_gain_of_bader_electrons_with_the_hole": 0.9, "correction_for_the_hole's_images_already_included_eV": -0.02}}, {"line": "Mo 3d5/2", "atom": "Mo9", "which_is": "surface Mo bonded to 10 Mo, and to 3 C and Co of the species", "atoms_like_it_with_itself": 1, "bond_lengths_ang": {"Mo": "2.78 to 3.44", "species C": [2.08, 2.17, 2.22], "species Co": [2.65]}, "height_over_the_clean_face's_outermost_heavy_atom_ang": 0.5, "binding_energy_eV": {"r²SCAN": 227.95, "RPBE": 227.93, "PBEsol": 227.92}, "shifts": [{"from": "the substrate's own line", "eV": {"r²SCAN": 0.06, "RPBE": 0.03, "PBEsol": 0.02}, "initial-state_part_in_r²SCAN_eV": 0.11, "final-state_part_in_r²SCAN_eV": -0.05}], "in_r²SCAN": {"bader_charge_without_and_with_the_hole_e": [0.83, 0.35], "correction_for_the_hole's_images_already_included_eV": 0.0}}, {"line": "Mo 3d5/2", "atom": "Mo10", "which_is": "surface Mo bonded to 10 Mo, and to 2 C and Co of the species", "atoms_like_it_with_itself": 2, "bond_lengths_ang": {"Mo": "2.60 to 3.18", "species C": [2.19, 2.2], "species Co": [2.58]}, "height_over_the_clean_face's_outermost_heavy_atom_ang": -0.1, "binding_energy_eV": {"r²SCAN": 227.38, "RPBE": 227.41, "PBEsol": 227.4}, "shifts": [{"from": "the substrate's own line", "eV": {"r²SCAN": -0.51, "RPBE": -0.49, "PBEsol": -0.5}, "initial-state_part_in_r²SCAN_eV": -0.5, "final-state_part_in_r²SCAN_eV": -0.01}], "in_r²SCAN": {"bader_charge_without_and_with_the_hole_e": [0.28, -0.19], "range_of_the_like_atoms'_initial-state_shifts_from_this_one_eV": [0.0, 0.13], "correction_for_the_hole's_images_already_included_eV": 0.0}}, {"line": "Mo 3d5/2", "atom": "Mo11", "which_is": "surface Mo bonded to 10 Mo, and to 2 C and Co of the species", "atoms_like_it_with_itself": 1, "bond_lengths_ang": {"Mo": "2.70 to 3.21", "species C": [2.34, 2.55], "species Co": [2.72]}, "height_over_the_clean_face's_outermost_heavy_atom_ang": 0.2, "binding_energy_eV": {"r²SCAN": 227.98, "RPBE": 227.94, "PBEsol": 227.95}, "shifts": [{"from": "the substrate's own line", "eV": {"r²SCAN": 0.08, "RPBE": 0.04, "PBEsol": 0.05}, "initial-state_part_in_r²SCAN_eV": 0.22, "final-state_part_in_r²SCAN_eV": -0.14}], "in_r²SCAN": {"bader_charge_without_and_with_the_hole_e": [0.36, -0.09], "correction_for_the_hole's_images_already_included_eV": 0.0}}, {"line": "Mo 3d5/2", "atom": "Mo12", "which_is": "surface Mo bonded to 10 Mo, and to 2 C of the species", "atoms_like_it_with_itself": 1, "bond_lengths_ang": {"Mo": "2.64 to 3.23", "species C": [2.13, 2.25]}, "height_over_the_clean_face's_outermost_heavy_atom_ang": 0.1, "binding_energy_eV": {"r²SCAN": 227.72, "RPBE": 227.71, "PBEsol": 227.71}, "shifts": [{"from": "the substrate's own line", "eV": {"r²SCAN": -0.18, "RPBE": -0.18, "PBEsol": -0.19}, "initial-state_part_in_r²SCAN_eV": -0.15, "final-state_part_in_r²SCAN_eV": -0.03}], "in_r²SCAN": {"bader_charge_without_and_with_the_hole_e": [0.33, -0.15], "correction_for_the_hole's_images_already_included_eV": 0.0}}, {"line": "Mo 3d5/2", "atom": "Mo13", "which_is": "surface Mo bonded to 10 Mo, and to O and C of the species", "atoms_like_it_with_itself": 4, "bond_lengths_ang": {"Mo": "2.65 to 3.16", "species O": [2.17], "species C": [2.26]}, "height_over_the_clean_face's_outermost_heavy_atom_ang": 0.0, "binding_energy_eV": {"r²SCAN": 227.84, "RPBE": 227.82, "PBEsol": 227.82}, "shifts": [{"from": "the substrate's own line", "eV": {"r²SCAN": -0.06, "RPBE": -0.07, "PBEsol": -0.07}, "initial-state_part_in_r²SCAN_eV": 0.06, "final-state_part_in_r²SCAN_eV": -0.12}], "in_r²SCAN": {"bader_charge_without_and_with_the_hole_e": [0.32, -0.13], "range_of_the_like_atoms'_initial-state_shifts_from_this_one_eV": [0.0, 0.22], "correction_for_the_hole's_images_already_included_eV": 0.0}}], "agreement_of_the_functionals": {"shifts_whose_sign_they_agree_on": 10, "shifts_whose_sign_they_disagree_on": 0, "other_shifts_within_0.1_eV_of_zero_in_one_or_more": 3, "their_mean_span": "0.15 eV, or 8% of the shifts' mean size"}, "clean_face's_top_atoms'_binding_energies_in_r²SCAN_eV": ["Mo bonded to 10 Mo, 0.0 Å deep: 227.71", "Mo bonded to 14 Mo, 2.1 Å deep: 228.03"], "structure": {"about": "In Å, with z along the outward normal. The atoms with lines are numbered, and the rest of the species and the slab's nearest atoms follow.", "cell_ang": [[12.963, 0.0, 0.0], [-6.1, 11.862, 0.0], [0.0, 0.0, 23.0]], "atoms": ["Co1 0.00 0.00 0.00", "O2 3.80 3.64 -0.26", "C3 -0.34 -1.85 -0.46", "Co4 0.86 3.83 0.12", "O5 2.98 -0.20 0.13", "C6 -0.39 2.23 -0.20", "C7 -1.45 1.35 0.18", "O8 0.61 -0.81 2.70", "Mo9 1.31 1.85 -1.58", "Mo10 1.74 4.65 -2.16", "Mo11 -0.95 4.07 -1.88", "Mo12 -1.48 1.33 -1.95", "Mo13 4.01 2.45 -2.06", "C -3.50 0.48 1.31", "C -2.47 1.60 1.28", "C -3.19 2.93 1.03", "C -1.80 1.69 2.67", "C 0.31 -0.42 1.67", "C 1.90 0.24 -0.41", "O 0.13 -2.92 0.09", "C 0.42 5.45 -0.59", "O 0.61 6.72 -0.26", "C 1.36 4.35 1.72", "O 1.69 4.73 2.74", "C 2.54 3.35 -0.60", "H -4.20 0.60 2.14", "H -3.02 -0.50 1.40", "H -4.11 0.46 0.39", "H -3.83 2.85 0.12", "H -3.90 3.15 1.84", "H -2.51 3.78 0.93", "H -1.44 0.72 3.00", "H -0.96 2.39 2.68", "H -2.53 2.04 3.40", "H -0.32 2.95 0.77", "Mo -1.76 -1.36 -1.91", "Mo 0.53 -3.49 -1.89", "Mo 3.57 -0.22 -1.90", "Mo -0.65 6.75 -2.04", "Mo 2.03 7.33 -1.89", "Mo -3.62 3.52 -2.03", "Mo 0.91 -0.83 -2.15", "Mo 4.39 5.11 -1.89", "Mo -4.06 0.76 -2.02", "Mo 2.83 3.47 -4.20", "Mo 0.50 5.69 -4.21", "Mo 5.12 1.32 -4.19", "Mo -2.52 2.46 -4.17", "Mo 6.67 2.96 -2.06", "Mo 0.13 2.98 -4.13", "Mo -0.22 0.30 -4.17", "Mo -2.15 5.15 -4.17", "Mo 3.22 6.22 -4.17", "Mo 2.45 0.80 -4.16", "Mo 5.49 4.04 -4.16", "Mo -2.92 -0.24 -4.19", "Mo 6.26 0.28 -2.06", "Mo -3.27 6.19 -2.06", "Mo 4.64 7.74 -2.02"]}, "run_times": ["the ground state of a slab in VASP, in PBEsol and then RPBE and then r²SCAN (118 atoms): 8,451 s on 16 vCPUs (Intel Xeon).", "a core hole of a slab in VASP, in PBEsol and then RPBE and then r²SCAN, 13 runs (118 atoms): 6,379 to 13,016 s each on 16 vCPUs (AMD EPYC, Intel Xeon)."]}